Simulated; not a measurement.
{"series": "Co(CH3)Cl*, on the clean faces of conductors", "what_changes": "the face", "about": "These values are gathered from the members' own records, and the series may have further members that aren't given here. A pair of members is compared in the methods that have both. The methods disagree on it if two put it in opposite orders, each by more than any stated margin, and it's otherwise too close to tell if one is within that margin. Signs are counted likewise. A percentage is null where the mean size is within the margin. Agreement between methods doesn't show that they're right.", "quantities": [{"quantity": "the energy of Co(solid) + CH4(g) + HCl(g) → Co(CH3)Cl* + H2(g), in eV", "methods_and_checks": ["Plane-wave PAW DFT. rev-vdW-DF2 made the structures and vibrations, from starts that learned potentials proposed, and r²SCAN+rVV10, optB88-vdW and RPBE are single points on those structures. optB88-vdW is close kin to rev-vdW-DF2, so their agreement shows little, and RPBE has no dispersion, so it binds large fragments too weakly. A star marks what is adsorbed. Each fragment is alone in its cell on a clean face, where a film that grows is crowded and rough. Energies are electronic, with no zero-point energy unless they say so. Against 9 binding energies of H, O and small molecules on Ru, Rh and Ir, derived from measurements, the mean absolute error was 0.33 eV (29% of the mean size) in rev-vdW-DF2, 0.49 (43%) in r²SCAN+rVV10, 0.33 (29%) in optB88-vdW and 0.29 (25%) in RPBE. In rev-vdW-DF2, all of them were too strong. RPBE's error is mostly that of NH₃ and two alkanes, which it binds too weakly or not at all. In rev-vdW-DF2, 7 differences between them of over 0.2 eV (0.61 on average) were 25% off, and 100% had the right sign. So rev-vdW-DF2 missed our pass mark (0.2 eV and 25%, with differences under 50% off and 85% right in sign). Trends between faces are barely tested. No measured case had a halogen, a precursor or a large ligand, or was on Mo or a compound. In all 26 whole reactions that were checked against tabulated enthalpies (of metal halides, carbonyls and RuO₄), all four methods put the way from the gaseous precursor to the film too far uphill, by a mean 1.6 to 1.9 eV a molecule (47% to 57% of the mean size). Their spread doesn't show this error, and how it's shared among the steps is unknown."], "members": [{"member": "Co(0001)", "rev-vdW-DF2": -0.14, "r²SCAN+rVV10": -0.33, "optB88-vdW": -0.21, "RPBE": 0.72}, {"member": "CoAl(110)", "note": "It has a moment, but r²SCAN+rVV10 would make the whole slab a magnet. So that method ran without spin, and its energy includes rev-vdW-DF2's change with spin, of -0.01 eV.", "rev-vdW-DF2": 0.11, "r²SCAN+rVV10": 0.21, "optB88-vdW": 0.06, "RPBE": 0.86}], "agreement": {"margin": 0.05, "all methods but RPBE": {"on_each_member's_sign": {"agree": 2, "disagree": 0}, "on_each_pair's_order": {"agree": 1, "disagree": 0}}, "all methods": {"on_each_member's_sign": {"agree": 1, "disagree": 1}, "on_each_pair's_order": {"agree": 1, "disagree": 0}}, "r²SCAN+rVV10 against rev-vdW-DF2": {"on_each_member's_sign": {"agree": 2, "disagree": 0}, "on_each_pair's_order": {"agree": 1, "disagree": 0}, "mean_difference": -0.045, "mean_absolute_difference_as_percent_of_the_mean_size": 116.0, "mean_absolute_difference_in_changes_between_members_as_percent_of_their_mean_size": 116.0}, "optB88-vdW against rev-vdW-DF2": {"on_each_member's_sign": {"agree": 2, "disagree": 0}, "on_each_pair's_order": {"agree": 1, "disagree": 0}, "mean_difference": -0.06, "mean_absolute_difference_as_percent_of_the_mean_size": 48.0, "mean_absolute_difference_in_changes_between_members_as_percent_of_their_mean_size": 8.0}, "RPBE against rev-vdW-DF2": {"on_each_member's_sign": {"agree": 1, "disagree": 1}, "on_each_pair's_order": {"agree": 1, "disagree": 0}, "mean_difference": 0.805, "mean_absolute_difference_as_percent_of_the_mean_size": 644.0, "mean_absolute_difference_in_changes_between_members_as_percent_of_their_mean_size": 44.0}}}]}